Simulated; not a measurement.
{"formula": "CsVOF3", "space_group": "Pbam", "property": "magnetic ordering temperature, exchange couplings and magnons", "method": {"name": "r²SCAN+U (U = 1 eV on V) fit to collinear orders' energies, with a classical Monte Carlo", "program": "The DFT code and UppASD 6.0.2", "known_error": "On oxides and fluorides with a U it was mostly too low, and came within a quarter of the measured ordering temperature for 7 of 9 in our first test but only 1 of 11 in a second, where it gave 0.1 to 2 times the measured one, and it was far too high for a ferromagnetic iodide."}, "notes": ["The couplings are from the energies of collinear orders, with the relaxed crystal held. 14 runs were made, in cells of up to 48 atoms. The k-meshes have 12 to 24 points.", "The Curie–Weiss temperature is much rougher than an ordering temperature, and can have the wrong sign where couplings compete.", "A coupling's neighbours are the number of such pairs that an atom of its first site has, on average.", "With the same couplings, quantum spins S would have mean-field and Curie–Weiss temperatures (S + 1)/S times as large as these classical ones.", "With a U the couplings and magnons may still be too strong. Classical spins order too low, which can hide that in the temperature.", "The remaining notes are on the crystal's structure and ground state.", "In our tests on five chlorides and bromides, the gap in r²SCAN with a U was up to 1.5 eV too narrow. We have tested no fluoride, whose gap may be several eV too narrow.", "r²SCAN+U can choose the wrong magnetic order, or give one to a crystal that really has none.", "A U can give moments to a compound with one d electron that really has none, as it does the metal SrVO₃, and VO₂, whose ions really pair."], "caution": "Some of these results are doubtful; see the notes after them.", "values": {"neel_temperature_K": null, "mean_field_temperature_K": 30, "curie_weiss_temperature_K": -27, "model_keeps_the_order": true, "magnon_bandwidth_meV": 17, "fastest_magnon_speed_km_per_s": 8.7, "mean_spins_with_what_they_induce_μB": {"V": 1.0}, "chief_couplings": [{"pair": "V–V", "distance_Å": 3.32, "neighbours": 1, "spins": "parallel", "J_meV": 0.48}, {"pair": "V–V", "distance_Å": 3.91, "neighbours": 2, "spins": "opposed", "J_meV": -3.69}, {"pair": "V–V", "distance_Å": 5.13, "neighbours": 2, "spins": "opposed", "J_meV": 0.01}, {"pair": "V–V", "distance_Å": 5.92, "neighbours": 1, "spins": "opposed", "J_meV": -0.04}, {"pair": "V–V", "distance_Å": 5.94, "neighbours": 2, "spins": "half opposed", "J_meV": 0.0}, {"pair": "V–V", "distance_Å": 6.81, "neighbours": 2, "spins": "half opposed", "J_meV": 0.0}]}, "structure": {"cell": {"a": 9.118, "b": 11.584, "c": 3.909}, "sites": [["Cs", "4g", 0.007, 0.1981, 0], ["V", "4h", 0.1777, 0.5317, 0.5], ["O", "4h", 0.165, 0.9703, 0.5], ["F", "4g", 0.1517, 0.5455, 0], ["F", "4h", 0.0451, 0.3999, 0.5], ["F", "4h", 0.2245, 0.6898, 0.5]], "relaxed_in": "r²SCAN+U (U = 1 eV on V)", "starting_structure": "a measured one from the Crystallography Open Database"}, "ground_state": {"method": "r²SCAN+U", "program": "dft", "energy_above_hull_meV_per_atom": 0, "magnetic_order": "antiferromagnetic"}, "notes_on_the_results": {"notes": ["They are fitted to E = −Σ J e·e over pairs of unit vectors, so a positive J favours parallel spins. There are 7 couplings, out to 7.1 Å, which take in those of longer bonds. Of the couplings, 1 is too small to tell from none, and taken as none. The fit misses the energies by 0.00 meV per spin, where those energies span 7.9 meV per spin.", "All of one atom's couplings add up to: V +7.88 meV. In such a sum each counts as positive where it favours this order. In the model, parallel spins lie 7.4 meV per spin above this order, with the structure held.", "This order isn't quite stable in the model, but cooling it in UppASD finds nothing that is lower by a thousandth of its energy.", "In a classical Monte Carlo (UppASD) it orders at 4.0 K, against 30 K in mean field. Its couplings of over a twentieth of the strongest join the spins only into chains. The Monte Carlo's figure then rests on what little holds the order together, and on the shape of the sample that was simulated, so it isn't given as a value. Whether and where the real crystal orders would also depend on quantum fluctuations and on the anisotropy, which is left out.", "The magnons are from linear spin-wave theory without anisotropy. The long waves' speed in the slowest direction couldn't be settled."]}, "run_times": {"this_property": ["r²SCAN+U single point, 10 runs (48 atoms, spin-polarised): from 14 s (12 k-points) to 32 s (18 k-points) on 16 vCPUs (AMD EPYC), summing to 3.4 min.", "r²SCAN+U single point, 4 runs (24 atoms, 24 k-points, spin-polarised): 38 to 56 s each on 4 vCPUs (AMD EPYC), summing to 3.0 min.", "UppASD, classical Heisenberg Monte Carlo temperature scan with the model's ground state and spin waves (8 spins and 40 couplings per cell, supercells of some thousands of spins): 23 s on 16 vCPUs (Intel Xeon).", "Together these used 72 vCPU-minutes."]}}